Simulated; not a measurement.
{"formula": "Tl2CuBrCl3", "space_group": "Immm", "property": "magnetic ground state among collinear orders", "method": {"name": "r²SCAN+rVV10", "program": "dft", "known_error": "On oxides and halides that come out as metals without a U in our tests, it told rightly whether a magnet has a net moment or is an antiferromagnet in 25 of 44, and gave moments to 32 of 38 that have no magnetic order. Its competing phases and elements may have used any of our builds. Put on one zero, their energies agreed within 0.13 meV per atom in nine of ten, but about one magnetic run in fifty ended in another state."}, "notes": ["The moments are spins alone, and a site's is that within a sphere whose radius is about 0.4 of its atom's shortest bond.", "A label such as Cl1 counts that element's sites, in the structure's order.", "The values with spin–orbit coupling rest on a further run, with no atom moved and the spins started along c. All the others leave it out.", "r²SCAN binds monovalent Cu in halides too weakly against divalent Cu and the metal, by 0.3 to 0.5 eV for each Cu atom in our tests against measurement. So it makes the real CuCl, CuBr and CuI unstable, and halides with less Cu too stable.", "Without a U, r²SCAN+rVV10 can turn an insulating oxide or halide with moments into a metal.", "r²SCAN+rVV10 can give a metal moments that are too large, or that the real one lacks, and can choose the wrong order."], "caution": "Some of these results are doubtful; see the notes after them.", "values": {"magnetic_order": "antiferromagnetic", "kind_of_order_is_decided_in_this_method": false, "net_moment_μB_per_formula_unit": 0.0, "site_moments_μB": {"Cu": [0.53, -0.53], "Br": [0.09, -0.09], "Cl1": [0.09, -0.09], "Cl2": [0.08, -0.08]}, "with_spin_orbit": {"sizes_of_spin_moments_μB": {"Cu": 0.53}}, "without_it_on_the_same_k_points": {"sizes_of_spin_moments_μB": {"Cu": 0.54}}, "list_of_orders": [{"order": "the ground state's order (spins opposed in none of the Cu–Cu pairs at 4.87 Å, none at 5.08 Å and half at 8.42 Å)", "energy_meV_per_magnetic_atom": -0.9}, {"order": "spins opposed in none of the Cu–Cu pairs at 4.87 Å, none at 5.08 Å and all at 8.42 Å", "energy_meV_per_magnetic_atom": -0.4}, {"order": "parallel spins", "energy_meV_per_magnetic_atom": 0}, {"order": "spins opposed in none of the Cu–Cu pairs at 4.87 Å, half at 5.08 Å and 3/4 at 8.42 Å", "energy_meV_per_magnetic_atom": 8.2}, {"order": "spins opposed in all of the Cu–Cu pairs at 4.87 Å, all at 5.08 Å and half at 8.42 Å (0.3 μB on Cu)", "energy_meV_per_magnetic_atom": 75}]}, "structure": {"cell": {"a": 4.87, "b": 5.079, "c": 15.304}, "sites": [["Tl", "4i", 0, 0, 0.3573], ["Cu", "2a", 0, 0, 0], ["Br", "2d", 0.5, 0, 0.5], ["Cl", "2b", 0, 0.5, 0.5], ["Cl", "4i", 0, 0, 0.1534]], "relaxed_in": "r²SCAN+rVV10", "starting_structure": "a calculated one from the Alexandria database"}, "ground_state": {"method": "r²SCAN+rVV10", "program": "dft", "energy_above_hull_meV_per_atom": 39}, "notes_on_the_results": {"notes": ["By their coarse meshes of k-points, the list's energies can be several meV off.", "The magnetic order is undecided, since the lowest states are too close to rank with confidence. One of them has a net moment of 1.0 μB per formula unit, and the values are for another. Spins are parallel out to 7.04 Å, and opposed in half of the Cu–Cu pairs at 8.42 Å and in none at 9.74 Å. The spins form (001) layers 7.7 Å apart, two up and two down. The pairs that Br or Cl bridges at over 140° are Cu–Cl–Cu at 4.87 Å (180°), all parallel; and Cu–Br–Cu at 5.08 Å (180°), all parallel.", "This is the lowest state found from eight collinear starts. The list's distances and energies, per Cu, are from rougher runs with fewer k-points, on the structure relaxed from parallel spins. With the full k-points, and relaxed only where that promised a gain, this state lies 0.5 meV per Cu below parallel spins. Relaxing this order promised next to no gain, so its structure is the one to which the parallel start relaxed. The list leaves out further states, from +51 up."]}}